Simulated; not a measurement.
{"material": "amorphous SiO₂/largely crystalline HfO₂ with an oxide layer of 50% La and 50% Ta", "family": "dipole layers between amorphous silica and largely crystalline hafnia", "design": {"dopant": "La", "codopant": "Ta", "share": 50}, "added_cations_1e14_per_cm2": {"La": 3.63, "Ta": 3.63}, "method": "Learned potentials made this structure. NEP89 quenched the two films, and PET-MAD relaxed them, and then, with every mass set to 25 u, melted the middle of the stack at 5000 K, held it at 3200 K for 4.5 ps, cooled it to 1400 K in 9 ps and then to 100 K, and relaxed it. r²SCAN at 500 eV (PAW, Γ point, dipole correction) then relaxed it for up to 12 steps, towards 0.12 eV/Å. Atoms tagged 0 stayed where the potentials put them, and those tagged 2 moved as one body. The undoped stacks' and crystalline oxides' values were calculated beforehand in the DFT code, with the same PAW files. A threshold shift is the vacuum step of a blank, which is the same stack with a layer of HfO₂, less this stack's.", "check_against_measurements": "This method missed its check: for six elements, differences between mean shifts were 0.32 V off, where 0.25 was allowed and predicting no change gives 0.44. That supports a large change's direction, and not its size. The other quantities are unchecked.", "limits": "There is no silicon channel, gate metal or fixed charge, and the layer was put at the interface by hand. The potentials have no explicit long-range electrostatics. PET-MAD's energies favour large dipoles more than r²SCAN's do, so it probably exaggerates differences between layers. The slab's free faces can set its gap. The melt's height is fixed by an assumed volume for each oxide, which the added thickness mostly repeats.", "note": "This is one small glass. Its step scatters from glass to glass by 0.6 to 1.2 V, depending on the layer, so only the mean of many is a prediction. A state's shares are as the DFT code divides it among the atoms, and another division would give other shares.", "zero_of_the_shifts": "The blank only adds HfO₂ to HfO₂, which should shift nothing, yet its vacuum step lies 0.26 ± 0.05 V from that of the stack with no layer, for an unknown cause. So the zero of these shifts is unsure by about that much, and those from the blank were mostly more negative than the measured ones.", "threshold_shift_of_all_cells_V": {"mean": -0.384, "standard_error": 0.066, "cells": 128, "mean_from_the_stack_with_no_layer": -0.119}, "r2SCAN": {"vacuum_step_hafnia_less_silica_eV": -0.348, "slab_gap_eV": 3.786, "highest_filled_state_shares": {"O": 0.95, "Si": 0.0, "Hf": 0.05, "Ta": 0.0, "La": 0.0}, "lowest_empty_state_shares": {"O": 0.36, "Si": 0.0, "Hf": 0.08, "Ta": 0.47, "La": 0.08}, "threshold_shift_V": -1.145, "largest_force_left_eV_per_angstrom": 0.093, "dopants": {"La": {"effective_coordination_number": 4.65, "oxygen_bond_angstrom": 2.363, "share_of_its_oxygens_on_Si": 0.24, "share_of_its_oxygens_on_Hf": 0.59}, "Ta": {"effective_coordination_number": 4.93, "oxygen_bond_angstrom": 1.93, "share_of_its_oxygens_on_Si": 0.0, "share_of_its_oxygens_on_Hf": 0.65}}, "Si_O_Si_bridges": 46, "oxygens_on_one_Si": 4, "O_O_bonds": 0}, "HSE06_on_that_structure": {"vacuum_step_hafnia_less_silica_eV": -0.419, "slab_gap_eV": 4.876}, "structure_from_the_learned_potentials": {"cell_angstrom": [10.5, 10.5, 30.0], "elements": "O Si Si O O Si Si O O Si O O Si O O O O O Si O O O O O O O O O Si O O Si O O O Si Si O O O Si O O O Si O O Si O O Si Si Si O Si O O O O Si O O Si Si Si O Si Si O O O O Hf Hf O Hf Hf O O O Hf Hf O O O O O O O O O O Hf O O O Hf Hf Hf O O O O O O Hf O Hf O O O O O O O O O Hf Hf Hf O O O Hf O O O Hf O O Hf Hf Hf O O Hf O O Hf O O Hf O Hf Ta O O O O La O O Ta O La O O O La O O Ta O Ta O O La O", "tags": "100010111110100100110000101010101110111100001000010111000110101000100110121112112212122212122221121221112221121211222221211111121211212222111122111111111111111111111111", "positions_angstrom": [[10.26, 0.096, 10.055], [2.773, 7.508, 6.21], [5.548, 6.995, 7.014], [3.584, 1.217, 7.955], [2.529, 1.557, 10.346], [3.217, 6.475, 8.72], [10.395, 5.122, 10.736], [3.028, 2.697, 12.693], [4.241, 10.118, 10.046], [4.454, 9.867, 11.654], [8.209, 2.434, 9.529], [2.497, 7.604, 7.809], [2.352, 1.45, 11.982], [8.548, 8.969, 6.052], [0.393, 4.509, 6.789], [10.32, 9.075, 12.241], [6.854, 7.806, 7.526], [10.115, 5.268, 9.152], [3.86, 1.122, 9.523], [5.873, 0.089, 12.02], [9.142, 8.653, 8.622], [6.147, 5.694, 6.252], [2.276, 0.732, 5.823], [8.913, 0.657, 7.589], [1.41, 4.614, 11.088], [10.33, 0.14, 5.445], [0.762, 1.111, 12.273], [8.212, 4.478, 7.496], [10.128, 0.123, 11.679], [4.796, 1.503, 5.672], [9.24, 4.157, 11.283], [2.027, 4.667, 6.742], [2.9, 6.588, 10.282], [7.435, 8.585, 11.548], [5.102, 2.122, 9.947], [0.05, 9.358, 9.043], [5.359, 3.708, 9.663], [3.229, 0.105, 12.422], [6.1, 1.628, 14.659], [4.463, 8.307, 12.102], [6.69, 4.342, 6.953], [7.545, 0.778, 5.329], [4.416, 7.71, 6.058], [2.776, 3.269, 6.333], [7.311, 10.155, 11.32], [5.593, 3.934, 8.095], [2.401, 5.958, 5.774], [9.656, 5.201, 7.604], [9.346, 6.672, 6.993], [7.275, 2.665, 12.17], [8.824, 0.057, 6.057], [2.925, 5.189, 11.141], [0.705, 7.909, 11.531], [0.923, 8.341, 9.989], [1.202, 10.078, 6.15], [2.55, 5.073, 8.23], [4.798, 6.534, 8.374], [10.254, 6.563, 11.549], [4.061, 4.319, 10.413], [6.364, 1.635, 6.086], [6.659, 4.33, 10.398], [6.475, 1.238, 7.668], [7.893, 3.329, 10.883], [3.366, 1.736, 6.44], [7.773, 1.135, 8.651], [0.888, 9.844, 7.74], [3.464, 7.34, 12.945], [8.456, 7.984, 7.318], [6.737, 3.186, 5.841], [3.574, 5.716, 12.549], [7.332, 0.033, 9.747], [1.851, 8.677, 5.557], [4.484, 3.175, 20.632], [4.53, 2.142, 24.246], [4.501, 4.24, 18.803], [6.313, 0.255, 18.987], [9.554, 5.788, 19.213], [2.779, 0.994, 24.67], [4.836, 6.776, 19.867], [2.501, 7.624, 19.917], [2.777, 10.06, 23.142], [6.282, 10.058, 23.14], [7.881, 9.307, 18.722], [4.53, 3.395, 22.664], [3.703, 3.568, 16.092], [6.282, 8.685, 24.61], [9.78, 8.684, 24.622], [8.041, 8.647, 22.659], [2.829, 4.652, 20.99], [2.777, 6.246, 24.671], [6.946, 3.612, 16.623], [4.53, 0.67, 22.855], [9.777, 4.804, 23.146], [8.029, 5.923, 22.851], [6.281, 0.993, 24.669], [2.714, 2.519, 19.555], [8.281, 8.556, 20.517], [4.529, 7.393, 24.242], [3.517, 5.379, 15.378], [1.021, 8.647, 22.659], [8.032, 3.397, 22.662], [9.759, 9.88, 21.051], [6.319, 9.529, 20.845], [9.776, 4.652, 17.292], [1.029, 0.674, 22.853], [2.776, 4.806, 23.149], [4.528, 5.92, 22.856], [1.06, 3.584, 20.401], [5.383, 1.532, 20.176], [6.281, 3.435, 24.617], [7.631, 1.687, 18.433], [8.032, 0.674, 22.85], [8.57, 5.653, 14.657], [9.974, 4.742, 20.942], [1.028, 3.396, 22.666], [2.775, 8.686, 24.61], [6.279, 6.245, 24.669], [8.032, 2.14, 24.244], [6.279, 4.807, 23.146], [6.962, 5.444, 15.821], [4.53, 8.645, 22.659], [1.762, 5.29, 14.681], [9.883, 10.065, 16.844], [4.357, 8.641, 20.496], [6.018, 6.291, 17.389], [10.376, 2.561, 19.061], [5.238, 1.379, 17.41], [8.031, 7.393, 24.242], [8.024, 4.347, 18.978], [9.775, 3.433, 24.62], [3.599, 2.461, 17.656], [1.04, 8.946, 20.556], [1.026, 7.394, 24.243], [1.155, 5.15, 19.029], [9.776, 6.241, 24.671], [9.78, 10.055, 23.144], [9.779, 0.99, 24.671], [1.027, 5.921, 22.855], [3.05, 5.874, 19.134], [10.134, 7.557, 20.063], [5.996, 4.488, 20.993], [6.314, 5.451, 19.255], [2.779, 3.435, 24.621], [1.028, 2.14, 24.248], [1.224, 10.295, 17.169], [8.589, 0.41, 12.061], [8.847, 2.02, 16.21], [3.828, 7.383, 14.508], [3.208, 6.322, 17.142], [8.218, 7.595, 13.371], [9.082, 7.189, 17.528], [5.499, 5.1, 14.566], [6.934, 1.655, 16.263], [2.845, 9.861, 21.088], [5.292, 3.053, 13.131], [7.011, 7.816, 15.542], [6.981, 10.196, 16.583], [1.94, 7.726, 12.538], [0.103, 6.207, 15.762], [4.751, 9.424, 18.669], [9.508, 8.302, 15.116], [8.984, 2.987, 17.896], [7.744, 6.686, 19.981], [8.436, 8.754, 16.671], [1.24, 10.107, 18.969], [2.311, 9.004, 16.487], [4.727, 8.373, 16.575], [2.094, 1.413, 16.862]]}, "structure_after_r2SCAN": {"cell_angstrom": [10.5, 10.5, 30.0], "elements": "O Si Si O O Si Si O O Si O O Si O O O O O Si O O O O O O O O O Si O O Si O O O Si Si O O O Si O O O Si O O Si O O Si Si Si O Si O O O O Si O O Si Si Si O Si Si O O O O Hf Hf O Hf Hf O O O Hf Hf O O O O O O O O O O Hf O O O Hf Hf Hf O O O O O O Hf O Hf O O O O O O O O O Hf Hf Hf O O O Hf O O O Hf O O Hf Hf Hf O O Hf O O Hf O O Hf O Hf Ta O O O O La O O Ta O La O O O La O O Ta O Ta O O La O", "tags": "100010111110100100110000101010101110111100001000010111000110101000100110121112112212122212122221121221112221121211222221211111121211212222111122111111111111111111111111", "positions_angstrom": [[10.263, 0.094, 10.052], [2.773, 7.508, 6.21], [5.548, 6.995, 7.014], [3.584, 1.217, 7.955], [2.512, 1.511, 10.327], [3.217, 6.475, 8.72], [10.382, 5.106, 10.731], [3.0, 2.698, 12.647], [4.213, 10.067, 10.037], [4.437, 9.806, 11.648], [8.204, 2.437, 9.519], [2.497, 7.604, 7.809], [2.332, 1.435, 11.962], [8.548, 8.969, 6.052], [0.393, 4.509, 6.789], [10.344, 9.079, 12.251], [6.854, 7.806, 7.526], [10.115, 5.268, 9.152], [3.855, 1.086, 9.524], [5.868, 0.026, 11.977], [9.142, 8.653, 8.622], [6.147, 5.694, 6.252], [2.276, 0.732, 5.823], [8.913, 0.657, 7.589], [1.387, 4.58, 11.062], [10.33, 0.14, 5.445], [0.755, 1.101, 12.27], [8.212, 4.478, 7.496], [10.123, 0.104, 11.68], [4.796, 1.503, 5.672], [9.209, 4.16, 11.282], [2.027, 4.667, 6.742], [2.888, 6.559, 10.274], [7.479, 8.54, 11.56], [5.103, 2.083, 9.952], [0.05, 9.358, 9.043], [5.348, 3.677, 9.661], [3.258, 0.12, 12.422], [6.097, 1.082, 14.607], [4.427, 8.266, 12.17], [6.69, 4.342, 6.953], [7.545, 0.778, 5.329], [4.416, 7.71, 6.058], [2.776, 3.269, 6.333], [7.333, 10.104, 11.312], [5.593, 3.934, 8.095], [2.401, 5.958, 5.774], [9.656, 5.201, 7.604], [9.346, 6.672, 6.993], [7.259, 2.625, 12.151], [8.824, 0.057, 6.057], [2.912, 5.133, 11.102], [0.687, 7.894, 11.546], [0.911, 8.326, 9.995], [1.202, 10.078, 6.15], [2.55, 5.073, 8.23], [4.798, 6.534, 8.374], [10.232, 6.543, 11.546], [4.015, 4.272, 10.325], [6.364, 1.635, 6.086], [6.644, 4.318, 10.391], [6.475, 1.238, 7.668], [7.871, 3.316, 10.879], [3.366, 1.736, 6.44], [7.773, 1.135, 8.651], [0.888, 9.844, 7.74], [3.434, 7.223, 12.962], [8.456, 7.984, 7.318], [6.737, 3.186, 5.841], [3.57, 5.645, 12.489], [7.342, 0.019, 9.742], [1.851, 8.677, 5.557], [4.425, 2.713, 20.621], [4.48, 1.636, 24.228], [4.449, 3.781, 18.777], [6.259, -0.199, 18.994], [9.526, 5.305, 19.187], [2.728, 0.488, 24.652], [4.789, 6.313, 19.849], [2.453, 7.153, 19.911], [2.726, 9.554, 23.125], [6.232, 9.552, 23.123], [7.82, 8.802, 18.684], [4.479, 2.889, 22.646], [3.61, 3.215, 16.074], [6.231, 8.179, 24.593], [9.729, 8.178, 24.604], [7.99, 8.141, 22.641], [2.777, 4.179, 20.975], [2.727, 5.74, 24.653], [6.889, 3.138, 16.501], [4.479, 0.165, 22.837], [9.727, 4.298, 23.129], [7.979, 5.417, 22.833], [6.23, 0.487, 24.651], [2.666, 2.068, 19.527], [8.233, 8.072, 20.495], [4.479, 6.887, 24.225], [3.445, 5.036, 15.353], [0.971, 8.141, 22.641], [7.981, 2.891, 22.644], [9.707, 9.391, 21.027], [6.283, 9.064, 20.833], [9.764, 4.129, 17.23], [0.978, 0.168, 22.836], [2.726, 4.3, 23.131], [4.478, 5.414, 22.838], [1.013, 3.099, 20.386], [5.324, 1.073, 20.158], [6.23, 2.929, 24.599], [7.543, 1.239, 18.393], [7.981, 0.168, 22.833], [8.41, 5.206, 14.515], [9.922, 4.262, 20.909], [0.978, 2.89, 22.649], [2.725, 8.18, 24.593], [6.229, 5.739, 24.652], [7.981, 1.635, 24.226], [6.229, 4.301, 23.128], [6.863, 5.006, 15.775], [4.48, 8.139, 22.641], [1.726, 4.999, 14.589], [9.86, 9.518, 16.807], [4.299, 8.166, 20.493], [5.962, 5.805, 17.373], [10.304, 2.074, 19.061], [5.164, 0.927, 17.359], [7.98, 6.887, 24.224], [7.969, 3.889, 18.896], [9.725, 2.927, 24.603], [3.556, 2.066, 17.623], [0.988, 8.481, 20.522], [0.976, 6.888, 24.226], [1.11, 4.661, 19.012], [9.726, 5.735, 24.653], [9.729, 9.549, 23.126], [9.729, 0.484, 24.654], [0.976, 5.415, 22.837], [2.992, 5.416, 19.117], [10.088, 7.093, 19.986], [5.952, 4.002, 20.964], [6.269, 4.993, 19.25], [2.729, 2.93, 24.604], [0.978, 1.634, 24.231], [1.186, 9.908, 17.145], [8.584, 0.399, 12.042], [8.805, 1.495, 16.204], [3.805, 7.127, 14.518], [3.142, 5.924, 17.139], [8.008, 7.236, 13.323], [9.016, 6.675, 17.455], [5.388, 4.724, 14.528], [6.88, 1.172, 16.243], [2.788, 9.381, 21.073], [5.28, 2.616, 13.202], [6.919, 7.336, 15.522], [6.93, 9.708, 16.569], [1.921, 7.656, 12.549], [-0.088, 5.663, 15.602], [4.696, 8.997, 18.691], [9.387, 7.823, 15.008], [8.946, 2.504, 17.867], [7.714, 6.198, 19.972], [8.386, 8.274, 16.649], [1.211, 9.65, 18.937], [2.358, 8.711, 16.469], [4.706, 7.96, 16.612], [1.985, 1.07, 16.882]]}, "run_times": ["melt and quench of 2 cells with the learned potential PET-MAD, 64 runs (168 atoms): 2,310 to 6,753 s each on 4 vCPUs (AMD EPYC, Intel Xeon).", "r²SCAN relaxation, 128 runs (168 atoms): 128 to 709 s each on 16 vCPUs (AMD EPYC, Intel Xeon).", "HSE06 single point, 4 runs (168 atoms): 451 to 754 s each on 16 vCPUs (AMD EPYC)."]}